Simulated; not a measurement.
{"formula": "Hf2CoRh", "space_group": "P4/mmm", "property": "magnetic moments under pressure", "method": {"name": "r²SCAN, from cells of slightly less and more volume with the shape and atoms relaxed, at 0 K", "program": "dft", "known_error": "In our tests of r²SCAN on three strongly magnetic metals, the net moment's fall with pressure was within 12% of the measured one in two of them, but three times too small in YFe₂, and in 29 crystals whose d ln m/d ln V was 1 or more, another meta-GGA found no magnetic order in half, and typically differed by a factor of two in the rest."}, "notes": ["The values leave out spin–orbit coupling.", "The remaining notes are on the crystal's structure and ground state.", "r²SCAN puts the magnetic metals Cr, Fe and Co too low in energy beside many of their compounds, so one that has been made can seem unstable, most of all where that element is among its competing phases.", "r²SCAN can give a metal moments that are too large, or that the real one lacks, and can choose the wrong order."], "caution": "The crystal's structure or ground state is in some doubt; see the notes after the results.", "structure": {"cell": {"a": 3.19, "c": 6.523}, "sites": [["Hf", "2g", 0, 0, 0.2422], ["Co", "1c", 0.5, 0.5, 0], ["Rh", "1d", 0.5, 0.5, 0.5]], "relaxed_in": "r²SCAN", "starting_structure": "a calculated one from the Alexandria database"}, "values": {"log_moment_slope_with_log_volume": 1.12, "hydrostatic_bulk_modulus_GPa": 169}, "ground_state": {"method": "r²SCAN", "program": "dft", "energy_above_hull_meV_per_atom": 25, "magnetic_order": "antiferromagnetic"}, "notes_on_the_results": {"notes": ["With 2% less and more volume (steps of 0.02 in ln V), and the shape and atoms relaxed, in the same magnetic order, the pressure changes by +3.52 and −3.25 GPa, which is a bulk modulus of 169 GPa. Each 1% of volume changes a by 0.35% and c by 0.30%.", "The integral of the spin density's size, which is 0.52 μB per atom, changes by −2.30% when squeezed and by +2.18% when stretched, so d ln m/d ln V is 1.12.", "The remaining notes are on the crystal's structure and ground state.", "Against the structure on which the magnetic orders were first compared, the lowest one's relaxation strains the crystal by up to 1.8%."]}, "run_times": {"this_property": ["r²SCAN relaxation in a fixed cell, 5 runs (8 atoms, 676 k-points, spin-polarised): from 14 s (1 step) to 31 s (3 steps) on 16 vCPUs (AMD EPYC), summing to 2.0 min."]}}